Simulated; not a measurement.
{"formula": "CaMnSiO4", "space_group": "Pnma", "property": "magnetic ground state among collinear orders", "method": {"name": "r²SCAN+U (U = 1.7 eV on Mn)", "program": "dft", "known_error": "On oxides and halides with a U in our tests, it told rightly whether a magnet has a net moment or is an antiferromagnet in 158 of 184, missed measured ordered moments by 0.3 μB on average, and gave an order to 10 of 11 that really have none. Its competing phases and elements may have used one too. Put on one zero, their energies agreed within 0.13 meV per atom in nine of ten, but about one magnetic run in fifty ended in another state."}, "notes": ["The moments are spins alone, and a site's is that within a sphere whose radius is about 0.4 of its atom's shortest bond.", "In our tests on oxides of divalent Mn or Ni, the gap in r²SCAN with a U was mostly too narrow, by up to 1.8 eV."], "caution": "Some of these results are doubtful; see the notes after them.", "structure": {"cell": {"a": 11.163, "b": 6.514, "c": 4.927}, "sites": [["Ca", "4c", 0.2222, 0.25, 0.4815], ["Mn", "4a", 0, 0, 0], ["Si", "4c", 0.4125, 0.25, 0.9173], ["O", "4c", 0.0466, 0.25, 0.7274], ["O", "4c", 0.4159, 0.25, 0.2467], ["O", "8d", 0.1538, 0.5492, 0.2836]], "relaxed_in": "r²SCAN+U (U = 1.7 eV on Mn)", "starting_structure": "a calculated one from the Materials Project"}, "values": {"magnetic_order": "antiferromagnetic", "kind_of_order_is_decided_in_this_method": true, "net_moment_μB_per_formula_unit": 0.0, "site_moments_μB": {"Mn": [4.26, -4.26]}, "list_of_orders": [{"order": "the ground state's order (spins opposed in all of the Mn–Mn pairs at 3.26 Å, none at 4.93 Å and all at 6.10 Å)", "energy_meV_per_magnetic_atom": -3.9}, {"order": "spins opposed in all of the Mn–Mn pairs at 3.26 Å, none at 4.93 Å and half at 6.10 Å", "energy_meV_per_magnetic_atom": -3.8}, {"order": "spins opposed in all of the Mn–Mn pairs at 3.26 Å, none at 4.93 Å and none at 6.10 Å", "energy_meV_per_magnetic_atom": -3.8}, {"order": "spins opposed in all of the Mn–Mn pairs at 3.26 Å, all at 4.93 Å and half at 6.10 Å", "energy_meV_per_magnetic_atom": -3.5}, {"order": "parallel spins", "energy_meV_per_magnetic_atom": 0}]}, "ground_state": {"method": "r²SCAN+U", "program": "dft", "energy_above_hull_meV_per_atom": 0}, "notes_on_the_results": {"notes": ["By their coarse meshes of k-points, the list's energies can be several meV off.", "Spins are opposed in all of the Mn–Mn pairs at 3.26 Å. The spins form alternating (110) layers, 2.8 Å apart.", "This is the lowest state found from 15 collinear starts. The list's distances and energies, per Mn, are from rougher runs with fewer k-points, on the structure relaxed from parallel spins. With the full k-points, and relaxed only where that promised a gain, this state lies 3.9 meV per Mn below parallel spins. Relaxing this order promised next to no gain, so its structure is the one to which the parallel start relaxed. In rougher runs, whose k-points may differ, another magnetic order has nearly the lowest one's energy, and a gap in r²SCAN+U that is about 0.3 eV narrower. The list leaves out further states, from −2.3 up."]}}